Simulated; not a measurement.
{"formula": "Rb2Li2ZrS4", "space_group": "C2/m", "property": "band gap", "method": {"name": "HSE06, without phonons or spin–orbit coupling, but for the values that name the coupling", "program": "dft", "known_error": "In our tests on 150 semiconductors to which it gave 1 to 4 eV, HSE06 missed the measured gap by 0.3 eV on average, and was up to about 1 eV too narrow in ionic ones."}, "values": {"band_gap_eV": 2.26, "gap_type": "direct", "valence_top_at": "Γ", "conduction_bottom_at": "Γ", "least_direct_gap_eV": 2.26, "band_gap_with_spin_orbit_eV": 2.25}, "structure": {"cell": {"a": 14.549, "b": 3.932, "c": 7.628, "beta": 109.23}, "sites": [["Rb", "4i", 0.1378, 0, 0.561], ["Li", "4i", 0.3201, 0, 0.0164], ["Zr", "2a", 0, 0, 0], ["S", "4i", 0.1867, 0, 0.1575], ["S", "4i", 0.4845, 0, 0.2184]], "relaxed_in": "r²SCAN", "starting_structure": "a calculated one from the Alexandria database"}, "ground_state": {"method": "r²SCAN", "program": "dft", "energy_above_hull_meV_per_atom": 6, "band_gap_eV": 1.7, "magnetic_order": "none"}, "notes_on_the_results": {"notes": ["The gap with spin–orbit coupling is HSE06's, less the 0.01 eV that the coupling takes from the gap in r²SCAN on this structure."]}, "run_times": {"this_property": ["HSE06 single point with band energies (9 atoms, 60 k-points, bands at 2 k-points): 20 s on 16 vCPUs (Intel Xeon).", "r²SCAN+SOC single point with band energies (9 atoms, 60 k-points, with a search for the band edges over many further k-points): 10 s on 16 vCPUs (Intel Xeon).", "Together these used 8.0 vCPU-minutes.", "Of these, the runs added for a study of the band edges with spin–orbit coupling (methods run: r²SCAN+SOC) used 2.7 vCPU-minutes.", "A calculation may also rest on runs that weren't added for it."]}}